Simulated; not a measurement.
{"material": "amorphous Ta₂Zr₂O₉ on GaN", "family": "amorphous insulators on GaN and silicon carbide", "design": {"channel": "GaN", "host": "Zr", "guest": "Ta", "share": 0.5, "nitrogen": 0}, "what": "one periodic stack of amorphous Ta₂Zr₂O₉ and GaN(0001), with two interfaces", "formula": "Ga120Ta16Zr16H18N120O81", "method": "Quenched from the melt with the learned potential PET-MAD, and partly relaxed in r²SCAN with the channel's inner planes held. The barriers use this stack's line-up, HSE06 edges for the channel, and dielectric-dependent PBE0 edges for the vibrating glass. The channel is two mirrored halves, whose backs are capped with hydrogen and face each other across a gap.", "check_against_measurements": {"summary": "Barriers for holes were compared with 18 photoemission values from three groups, mostly of simple oxides on GaN. A change of insulator within one group's values was 0.63 eV off, against 1.03 eV for predicting no change, but among the metal oxides alone it was hardly better than predicting no change. Barriers for electrons failed the same check (1.6 eV off, no better than no change), and oxynitrides, the interface's own dipole and the other properties are unchecked.", "properties": {"barrier for holes": {"bar": "missed, with an error in a change of 0.63 eV, where 0.5 was allowed and predicting no change gives 1.03", "least_change_taken_as_resolved": "0.65 eV"}}, "failed": {"barrier for electrons": "an error in a change of 1.63 eV, against a bar of 0.50 and 1.60 for predicting no change"}}, "known_limit": "Against 12 measured cases on GaN and SiC, ten of this method's conduction edges were within about 0.8 eV, as often high as low. MgO's was about 3 eV too low, and that of an oxide of Al and Ti 1.5 eV too high. So a change in the barrier for electrons between insulators was no better than predicting none.", "caveats": ["By our own rule, a cell is partly crystallised if its cations' strongest Bragg peak is over half a perfect crystal's. Glassy ones have 0.15 to 0.4 of it, and some lie between.", "The hybrid's gaps of these glasses can miss those of real films by about 2 eV either way. Silica's is 9.9 eV against a measured 8.9 (Afanas'ev and Stesmans, 2000), and MgO's barriers on GaN are 2.3 eV for holes and 0.1 for electrons, against a measured 1.2 and 2.8 (Supardan and colleagues, 2019)."], "against_photoemission": "This very pair wasn't compared. In the check's Ta₂O₅ on GaN, the insulator's conduction edge over the channel's valence edge is 0.78 eV above one group's measured value, and the barrier for holes is 0.44 eV above one group's measured value. In the check's ZrO₂ on GaN, the insulator's conduction edge over the channel's valence edge is 0.32 eV below one group's measured value, and the barrier for holes is 0.75 eV above one group's measured value. This design may miss by another amount.", "quench_ps": 13.8, "partly_crystallised": false, "strongest_bragg_peak_of_the_cations": 0.397, "barriers_ev": {"electrons": 1.483, "holes": 0.918}, "r2scan_gap_at_one_k_point_ev": 2.335, "largest_force_left_ev_angstrom": 0.075, "structure_from_learned_potential": {"lattice_angstrom": [[9.567, 5.524, 0.0], [-9.567, 5.524, 0.0], [0.0, 0.0, 46.806]], "sites_fractional": [["Ga", 0.999, 0.5038, 0.601], ["Ga", 0.1678, 0.8341, 0.5993], ["Ga", 0.9987, 0.9983, 0.5974], ["Ga", 0.1618, 0.3304, 0.5978], ["Ga", 0.3306, 0.6621, 0.5995], ["Ga", 0.3301, 0.1673, 0.5981], ["Ga", 0.4931, 0.4979, 0.5985], ["Ga", 0.6671, 0.8364, 0.5981], ["Ga", 0.4967, 0.0037, 0.5997], ["Ga", 0.6606, 0.3348, 0.6011], ["Ga", 0.8295, 0.67, 0.6017], ["Ga", 0.8293, 0.1694, 0.5986], ["N", 0.1672, 0.6664, 0.5853], ["N", 0.3314, 0.0017, 0.5849], ["N", 0.1635, 0.1653, 0.5847], ["N", 0.3287, 0.4978, 0.5847], ["N", 0.4969, 0.8345, 0.5873], ["N", 0.4962, 0.334, 0.5851], ["N", 0.6618, 0.6662, 0.5858], ["N", 0.834, 0.0047, 0.585], ["N", 0.6632, 0.17, 0.5856], ["N", 0.8293, 0.5017, 0.5878], ["N", 0.9975, 0.8293, 0.5857], ["N", 0.997, 0.3359, 0.5862], ["Ga", 0.1667, 0.6663, 0.5442], ["Ga", 0.333, 1.0, 0.5438], ["Ga", 0.1666, 0.1665, 0.5434], ["Ga", 0.3331, 0.5, 0.5435], ["Ga", 0.4991, 0.8335, 0.5445], ["Ga", 0.5, 0.3334, 0.5439], ["Ga", 0.6666, 0.6663, 0.5442], ["Ga", 0.8337, 0.0011, 0.5436], ["Ga", 0.666, 0.1675, 0.5442], ["Ga", 0.8328, 0.5003, 0.5452], ["Ga", 0.9996, 0.8317, 0.5441], ["Ga", 0.9996, 0.3343, 0.5442], ["N", 0.0, 0.5, 0.5303], ["N", 0.1667, 0.8333, 0.5303], ["N", 0.0, 0.0, 0.5303], ["N", 0.1667, 0.3333, 0.5303], ["N", 0.3333, 0.6667, 0.5303], ["N", 0.3333, 0.1667, 0.5303], ["N", 0.5, 0.5, 0.5303], ["N", 0.6667, 0.8333, 0.5303], ["N", 0.5, 0.0, 0.5303], ["N", 0.6667, 0.3333, 0.5303], ["N", 0.8333, 0.6667, 0.5303], ["N", 0.8333, 0.1667, 0.5303], ["Ga", 0.0, 0.5, 0.4885], ["Ga", 0.1667, 0.8333, 0.4885], ["Ga", 0.0, 0.0, 0.4885], ["Ga", 0.1667, 0.3333, 0.4885], ["Ga", 0.3333, 0.6667, 0.4885], ["Ga", 0.3333, 0.1667, 0.4885], ["Ga", 0.5, 0.5, 0.4885], ["Ga", 0.6667, 0.8333, 0.4885], ["Ga", 0.5, 0.0, 0.4885], ["Ga", 0.6667, 0.3333, 0.4885], ["Ga", 0.8333, 0.6667, 0.4885], ["Ga", 0.8333, 0.1667, 0.4885], ["N", 0.1667, 0.6667, 0.4748], ["N", 0.3333, 1.0, 0.4748], ["N", 0.1667, 0.1667, 0.4748], ["N", 0.3333, 0.5, 0.4748], ["N", 0.5, 0.8333, 0.4748], ["N", 0.5, 0.3333, 0.4748], ["N", 0.6667, 0.6667, 0.4748], ["N", 0.8333, 1.0, 0.4748], ["N", 0.6667, 0.1667, 0.4748], ["N", 0.8333, 0.5, 0.4748], ["N", 0.0, 0.8333, 0.4748], ["N", 1.0, 0.3333, 0.4748], ["Ga", 0.1667, 0.6667, 0.433], ["Ga", 0.3333, 1.0, 0.433], ["Ga", 0.1667, 0.1667, 0.433], ["Ga", 0.3333, 0.5, 0.433], ["Ga", 0.5, 0.8333, 0.433], ["Ga", 0.5, 0.3333, 0.433], ["Ga", 0.6667, 0.6667, 0.433], ["Ga", 0.8333, 1.0, 0.433], ["Ga", 0.6667, 0.1667, 0.433], ["Ga", 0.8333, 0.5, 0.433], ["Ga", 0.0, 0.8333, 0.433], ["Ga", 1.0, 0.3333, 0.433], ["N", 0.0, 0.5, 0.4193], ["N", 0.1667, 0.8333, 0.4193], ["N", 0.0, 0.0, 0.4193], ["N", 0.1667, 0.3333, 0.4193], ["N", 0.3333, 0.6667, 0.4193], ["N", 0.3333, 0.1667, 0.4193], ["N", 0.5, 0.5, 0.4193], ["N", 0.6667, 0.8333, 0.4193], ["N", 0.5, 0.0, 0.4193], ["N", 0.6667, 0.3333, 0.4193], ["N", 0.8333, 0.6667, 0.4193], ["N", 0.8333, 0.1667, 0.4193], ["Ga", 0.0, 0.5, 0.3775], ["Ga", 0.1667, 0.8333, 0.3775], ["Ga", 0.0, 0.0, 0.3775], ["Ga", 0.1667, 0.3333, 0.3775], ["Ga", 0.3333, 0.6667, 0.3775], ["Ga", 0.3333, 0.1667, 0.3775], ["Ga", 0.5, 0.5, 0.3775], ["Ga", 0.6667, 0.8333, 0.3775], ["Ga", 0.5, 0.0, 0.3775], ["Ga", 0.6667, 0.3333, 0.3775], ["Ga", 0.8333, 0.6667, 0.3775], ["Ga", 0.8333, 0.1667, 0.3775], ["N", 0.1667, 0.6667, 0.3638], ["N", 0.3333, 1.0, 0.3638], ["N", 0.1667, 0.1667, 0.3638], ["N", 0.3333, 0.5, 0.3638], ["N", 0.5, 0.8333, 0.3638], ["N", 0.5, 0.3333, 0.3638], ["N", 0.6667, 0.6667, 0.3638], ["N", 0.8333, 1.0, 0.3638], ["N", 0.6667, 0.1667, 0.3638], ["N", 0.8333, 0.5, 0.3638], ["N", 0.0, 0.8333, 0.3638], ["N", 1.0, 0.3333, 0.3638], ["H", 0.3333, 1.0, 0.342], ["H", 0.1667, 0.1667, 0.342], ["H", 0.3333, 0.5, 0.342], ["H", 0.5, 0.8333, 0.342], ["H", 0.6667, 0.6667, 0.342], ["H", 0.6667, 0.1667, 0.342], ["H", 0.8333, 0.5, 0.342], ["H", 0.0, 0.8333, 0.342], ["H", 1.0, 0.3333, 0.342], ["Ga", 0.0027, 0.5056, 0.0024], ["Ga", 0.1719, 0.8351, 1.0], ["Ga", 0.0017, 0.0009, 0.0067], ["Ga", 0.1643, 0.3366, 0.9985], ["Ga", 0.3342, 0.6686, 0.9995], ["Ga", 0.3379, 0.172, 0.0021], ["Ga", 0.5019, 0.501, 0.9995], ["Ga", 0.6643, 0.8326, 0.9992], ["Ga", 0.5009, 0.0052, 0.0013], ["Ga", 0.6756, 0.338, 0.9976], ["Ga", 0.8332, 0.6669, 0.9996], ["Ga", 0.835, 0.1695, 0.9992], ["N", 0.1727, 0.6721, 0.0148], ["N", 0.3338, 0.0035, 0.015], ["N", 0.1675, 0.1711, 0.0134], ["N", 0.3338, 0.5, 0.0132], ["N", 0.5001, 0.8365, 0.0133], ["N", 0.5077, 0.3382, 0.0129], ["N", 0.6673, 0.6687, 0.0135], ["N", 0.8328, 0.9991, 0.013], ["N", 0.6695, 0.1703, 0.0139], ["N", 0.8341, 0.5024, 0.0146], ["N", 0.0035, 0.8345, 0.0134], ["N", 0.9988, 0.3342, 0.0141], ["Ga", 0.1682, 0.6675, 0.0559], ["Ga", 0.3335, 1.0, 0.056], ["Ga", 0.1683, 0.1692, 0.0561], ["Ga", 0.3335, 0.5001, 0.0549], ["Ga", 0.4995, 0.8335, 0.0552], ["Ga", 0.5028, 0.3351, 0.055], ["Ga", 0.6667, 0.6667, 0.0551], ["Ga", 0.8312, 0.9998, 0.0558], ["Ga", 0.6672, 0.1681, 0.0552], ["Ga", 0.8326, 0.4994, 0.0556], ["Ga", 0.0004, 0.8314, 0.0559], ["Ga", 0.9997, 0.3331, 0.0554], ["N", 0.0, 0.5, 0.0692], ["N", 0.1667, 0.8333, 0.0692], ["N", 0.0, 0.0, 0.0692], ["N", 0.1667, 0.3333, 0.0692], ["N", 0.3333, 0.6667, 0.0692], ["N", 0.3333, 0.1667, 0.0692], ["N", 0.5, 0.5, 0.0692], ["N", 0.6667, 0.8333, 0.0692], ["N", 0.5, 0.0, 0.0692], ["N", 0.6667, 0.3333, 0.0692], ["N", 0.8333, 0.6667, 0.0692], ["N", 0.8333, 0.1667, 0.0692], ["Ga", 0.0, 0.5, 0.111], ["Ga", 0.1667, 0.8333, 0.111], ["Ga", 0.0, 0.0, 0.111], ["Ga", 0.1667, 0.3333, 0.111], ["Ga", 0.3333, 0.6667, 0.111], ["Ga", 0.3333, 0.1667, 0.111], ["Ga", 0.5, 0.5, 0.111], ["Ga", 0.6667, 0.8333, 0.111], ["Ga", 0.5, 0.0, 0.111], ["Ga", 0.6667, 0.3333, 0.111], ["Ga", 0.8333, 0.6667, 0.111], ["Ga", 0.8333, 0.1667, 0.111], ["N", 0.1667, 0.6667, 0.1247], ["N", 0.3333, 1.0, 0.1247], ["N", 0.1667, 0.1667, 0.1247], ["N", 0.3333, 0.5, 0.1247], ["N", 0.5, 0.8333, 0.1247], ["N", 0.5, 0.3333, 0.1247], ["N", 0.6667, 0.6667, 0.1247], ["N", 0.8333, 1.0, 0.1247], ["N", 0.6667, 0.1667, 0.1247], ["N", 0.8333, 0.5, 0.1247], ["N", 0.0, 0.8333, 0.1247], ["N", 1.0, 0.3333, 0.1247], ["Ga", 0.1667, 0.6667, 0.1665], ["Ga", 0.3333, 1.0, 0.1665], ["Ga", 0.1667, 0.1667, 0.1665], ["Ga", 0.3333, 0.5, 0.1665], ["Ga", 0.5, 0.8333, 0.1665], ["Ga", 0.5, 0.3333, 0.1665], ["Ga", 0.6667, 0.6667, 0.1665], ["Ga", 0.8333, 1.0, 0.1665], ["Ga", 0.6667, 0.1667, 0.1665], ["Ga", 0.8333, 0.5, 0.1665], ["Ga", 0.0, 0.8333, 0.1665], ["Ga", 1.0, 0.3333, 0.1665], ["N", 0.0, 0.5, 0.1801], ["N", 0.1667, 0.8333, 0.1801], ["N", 0.0, 0.0, 0.1801], ["N", 0.1667, 0.3333, 0.1801], ["N", 0.3333, 0.6667, 0.1801], ["N", 0.3333, 0.1667, 0.1801], ["N", 0.5, 0.5, 0.1801], ["N", 0.6667, 0.8333, 0.1801], ["N", 0.5, 0.0, 0.1801], ["N", 0.6667, 0.3333, 0.1801], ["N", 0.8333, 0.6667, 0.1801], ["N", 0.8333, 0.1667, 0.1801], ["Ga", 0.0, 0.5, 0.222], ["Ga", 0.1667, 0.8333, 0.222], ["Ga", 0.0, 0.0, 0.222], ["Ga", 0.1667, 0.3333, 0.222], ["Ga", 0.3333, 0.6667, 0.222], ["Ga", 0.3333, 0.1667, 0.222], ["Ga", 0.5, 0.5, 0.222], ["Ga", 0.6667, 0.8333, 0.222], ["Ga", 0.5, 0.0, 0.222], ["Ga", 0.6667, 0.3333, 0.222], ["Ga", 0.8333, 0.6667, 0.222], ["Ga", 0.8333, 0.1667, 0.222], ["N", 0.1667, 0.6667, 0.2356], ["N", 0.3333, 1.0, 0.2356], ["N", 0.1667, 0.1667, 0.2356], ["N", 0.3333, 0.5, 0.2356], ["N", 0.5, 0.8333, 0.2356], ["N", 0.5, 0.3333, 0.2356], ["N", 0.6667, 0.6667, 0.2356], ["N", 0.8333, 1.0, 0.2356], ["N", 0.6667, 0.1667, 0.2356], ["N", 0.8333, 0.5, 0.2356], ["N", 0.0, 0.8333, 0.2356], ["N", 1.0, 0.3333, 0.2356], ["H", 0.3333, 1.0, 0.2574], ["H", 0.1667, 0.1667, 0.2574], ["H", 0.3333, 0.5, 0.2574], ["H", 0.5, 0.8333, 0.2574], ["H", 0.6667, 0.6667, 0.2574], ["H", 0.6667, 0.1667, 0.2574], ["H", 0.8333, 0.5, 0.2574], ["H", 0.0, 0.8333, 0.2574], ["H", 1.0, 0.3333, 0.2574], ["O", 0.8258, 0.7029, 0.7448], ["O", 0.6715, 0.0267, 0.8551], ["O", 0.6193, 0.3409, 0.6397], ["O", 0.6342, 0.1735, 0.6885], ["Zr", 0.8719, 0.5409, 0.9352], ["O", 0.3238, 0.1621, 0.638], ["O", 0.4694, 0.4907, 0.6383], ["O", 0.9413, 0.0893, 0.6753], ["Zr", 0.1398, 0.4879, 0.9377], ["Zr", 0.4021, 0.355, 0.7244], ["Zr", 0.6743, 0.1548, 0.9377], ["O", 0.6037, 0.7833, 0.8085], ["O", 0.7964, 0.5309, 0.6879], ["Ta", 0.7984, 0.869, 0.8092], ["Ta", 0.2944, 0.5401, 0.7745], ["O", 0.5383, 0.3391, 0.7995], ["O", 0.1439, 0.7399, 0.8267], ["O", 0.7193, 0.2452, 0.8966], ["O", 0.2551, 0.2829, 0.6875], ["O", 0.0899, 0.7995, 0.7481], ["O", 0.5997, 0.0765, 0.7951], ["O", 0.843, 0.6624, 0.9616], ["O", 0.9487, 0.5757, 0.7919], ["O", 0.3123, 0.0375, 0.8047], ["Ta", 0.8012, 0.1993, 0.7806], ["O", 0.5866, 0.6913, 0.9039], ["O", 0.4404, 0.496, 0.8444], ["O", 0.8109, 0.1427, 0.9609], ["O", 0.4962, 0.0378, 0.9624], ["O", 0.3419, 0.1777, 0.9628], ["O", 0.4981, 0.5103, 0.9595], ["O", 0.3637, 0.1883, 0.7461], ["Zr", 0.1631, 0.0873, 0.6684], ["O", 0.1711, 0.317, 0.6372], ["O", 0.4167, 0.9563, 0.7542], ["O", 0.1155, 0.7233, 0.6971], ["O", 0.1702, 0.0171, 0.9187], ["O", 0.0284, 0.5448, 0.9645], ["O", 0.1771, 0.4927, 0.6862], ["Ta", 0.2934, 0.4519, 0.663], ["O", 0.4442, 0.5188, 0.7864], ["O", 0.2029, 0.8344, 0.6372], ["Ta", 0.5644, 0.0812, 0.8753], ["Ta", 0.5719, 0.5061, 0.8144], ["O", 0.3165, 0.0575, 0.6857], ["O", 0.6242, 0.8035, 0.9607], ["O", 0.6225, 0.9853, 0.9083], ["Zr", 0.0517, 0.4306, 0.7252], ["O", 0.4637, 0.5495, 0.6911], ["O", 0.8719, 0.9283, 0.9027], ["O", 0.6822, 0.5096, 0.8463], ["Zr", 0.4709, 0.1531, 0.7761], ["O", 0.2087, 0.6172, 0.7442], ["O", 0.1358, 0.3393, 0.9604], ["Ta", 0.495, 0.6516, 0.9397], ["O", 0.716, 0.3446, 0.9583], ["O", 0.0025, 0.895, 0.6875], ["O", 0.7464, 0.6672, 0.7992], ["Ta", 0.3244, 0.0306, 0.9418], ["O", 0.8131, 0.1887, 0.6376], ["Ta", 0.7344, 0.4054, 0.8709], ["Zr", 0.0412, 0.5176, 0.8239], ["O", 0.3331, 0.652, 0.9592], ["O", 0.349, 0.7204, 0.7905], ["O", 0.6013, 0.4384, 0.7367], ["O", 0.8985, 0.3056, 0.6965], ["O", 0.0068, 0.9782, 0.6366], ["O", 0.7977, 0.6872, 0.6404], ["Zr", 0.6863, 0.8823, 0.8821], ["O", 0.9801, 0.8868, 0.7969], ["O", 0.8757, 0.3136, 0.8106], ["O", 0.3167, 0.5445, 0.9094], ["O", 0.9794, 0.7253, 0.9072], ["O", 0.7222, 0.4853, 0.9044], ["O", 0.1001, 0.9461, 0.8591], ["Zr", 0.1818, 0.6781, 0.6602], ["O", 0.3204, 0.6226, 0.6397], ["O", 0.708, 0.872, 0.6363], ["O", 0.7243, 0.7294, 0.6893], ["O", 0.6933, 0.9468, 0.6873], ["Ta", 0.4831, 0.1653, 0.6628], ["O", 0.9469, 0.2736, 0.7532], ["Zr", 0.635, 0.5313, 0.6661], ["O", 0.2015, 0.5393, 0.8523], ["Ta", 0.3677, 0.5819, 0.8687], ["O", 0.6846, 0.2461, 0.7551], ["O", 0.8177, 0.8883, 0.8475], ["O", 0.9137, 0.4781, 0.8566], ["Ta", 0.0187, 0.8976, 0.8965], ["O", 0.2641, 0.4203, 0.7408], ["Ta", 0.7966, 0.1451, 0.6753], ["Zr", 0.5333, 0.8774, 0.7814], ["O", 0.5813, 0.235, 0.854], ["O", 0.7993, 0.0198, 0.7865], ["Ta", 0.9406, 0.7238, 0.7759], ["O", 0.9184, 0.5046, 0.7305], ["O", 0.3803, 0.7857, 0.6959], ["O", 0.1455, 0.442, 0.7974], ["O", 0.3735, 0.9545, 0.8599], ["Ta", 0.2292, 0.9229, 0.836], ["Zr", 0.7116, 0.3648, 0.7176], ["Zr", 0.2684, 0.8085, 0.7296], ["O", 0.9841, 0.4599, 0.9142], ["Ta", 0.8374, 0.8865, 0.6635], ["O", 0.5021, 0.0437, 0.6382], ["Zr", 0.9312, 0.7078, 0.7094], ["Zr", 0.5447, 0.7624, 0.7039], ["O", 0.5242, 0.3358, 0.6884], ["O", 0.4801, 0.7662, 0.8631], ["O", 0.5501, 0.7883, 0.7446], ["O", 0.4535, 0.0845, 0.9111], ["O", 0.2099, 0.8636, 0.9614], ["O", 0.0227, 0.5356, 0.6392]]}, "structure_after_r2scan": {"lattice_angstrom": [[9.567, 5.524, 0.0], [-9.567, 5.524, 0.0], [0.0, 0.0, 46.806]], "sites_fractional": [["Ga", 0.9993, 0.5009, 0.601], ["Ga", 0.1682, 0.8313, 0.5995], ["Ga", 0.9993, 0.9955, 0.5975], ["Ga", 0.1624, 0.3278, 0.5979], ["Ga", 0.3312, 0.659, 0.5996], ["Ga", 0.3306, 0.1647, 0.5982], ["Ga", 0.494, 0.4958, 0.5985], ["Ga", 0.6678, 0.8344, 0.5983], ["Ga", 0.4973, 0.001, 0.5997], ["Ga", 0.6612, 0.3323, 0.6009], ["Ga", 0.8299, 0.6673, 0.6014], ["Ga", 0.8303, 0.1673, 0.5986], ["N", 0.168, 0.6639, 0.5854], ["N", 0.332, 0.9994, 0.5851], ["N", 0.1641, 0.1628, 0.5848], ["N", 0.3293, 0.4952, 0.5848], ["N", 0.4975, 0.8319, 0.5873], ["N", 0.4966, 0.3317, 0.5852], ["N", 0.6624, 0.6644, 0.5858], ["N", 0.8347, 0.0025, 0.5851], ["N", 0.6641, 0.168, 0.5857], ["N", 0.8299, 0.4993, 0.5877], ["N", 0.9981, 0.8269, 0.5857], ["N", 0.998, 0.3335, 0.5861], ["Ga", 0.1668, 0.6662, 0.5443], ["Ga", 0.333, 0.9997, 0.5439], ["Ga", 0.1667, 0.1663, 0.5434], ["Ga", 0.3331, 0.4998, 0.5436], ["Ga", 0.4991, 0.8332, 0.5446], ["Ga", 0.4999, 0.3331, 0.5439], ["Ga", 0.6666, 0.6661, 0.5442], ["Ga", 0.8339, 0.0009, 0.5436], ["Ga", 0.6661, 0.1674, 0.5442], ["Ga", 0.8329, 0.5001, 0.5452], ["Ga", 0.9997, 0.8315, 0.5441], ["Ga", 0.9998, 0.3341, 0.5443], ["N", 0.0, 0.5, 0.5303], ["N", 0.1667, 0.8333, 0.5303], ["N", 0.0, 0.0, 0.5303], ["N", 0.1667, 0.3333, 0.5303], ["N", 0.3333, 0.6667, 0.5303], ["N", 0.3333, 0.1667, 0.5303], ["N", 0.5, 0.5, 0.5303], ["N", 0.6667, 0.8333, 0.5303], ["N", 0.5, 0.0, 0.5303], ["N", 0.6667, 0.3333, 0.5303], ["N", 0.8333, 0.6667, 0.5303], ["N", 0.8333, 0.1667, 0.5303], ["Ga", 0.0, 0.5, 0.4885], ["Ga", 0.1667, 0.8333, 0.4885], ["Ga", 0.0, 0.0, 0.4885], ["Ga", 0.1667, 0.3333, 0.4885], ["Ga", 0.3333, 0.6667, 0.4885], ["Ga", 0.3333, 0.1667, 0.4885], ["Ga", 0.5, 0.5, 0.4885], ["Ga", 0.6667, 0.8333, 0.4885], ["Ga", 0.5, 0.0, 0.4885], ["Ga", 0.6667, 0.3333, 0.4885], ["Ga", 0.8333, 0.6667, 0.4885], ["Ga", 0.8333, 0.1667, 0.4885], ["N", 0.1667, 0.6667, 0.4748], ["N", 0.3333, 1.0, 0.4748], ["N", 0.1667, 0.1667, 0.4748], ["N", 0.3333, 0.5, 0.4748], ["N", 0.5, 0.8333, 0.4748], ["N", 0.5, 0.3333, 0.4748], ["N", 0.6667, 0.6667, 0.4748], ["N", 0.8333, 1.0, 0.4748], ["N", 0.6667, 0.1667, 0.4748], ["N", 0.8333, 0.5, 0.4748], ["N", 0.0, 0.8333, 0.4748], ["N", 1.0, 0.3333, 0.4748], ["Ga", 0.1667, 0.6667, 0.433], ["Ga", 0.3333, 1.0, 0.433], ["Ga", 0.1667, 0.1667, 0.433], ["Ga", 0.3333, 0.5, 0.433], ["Ga", 0.5, 0.8333, 0.433], ["Ga", 0.5, 0.3333, 0.433], ["Ga", 0.6667, 0.6667, 0.433], ["Ga", 0.8333, 1.0, 0.433], ["Ga", 0.6667, 0.1667, 0.433], ["Ga", 0.8333, 0.5, 0.433], ["Ga", 0.0, 0.8333, 0.433], ["Ga", 1.0, 0.3333, 0.433], ["N", 0.0, 0.5, 0.4193], ["N", 0.1667, 0.8333, 0.4193], ["N", 0.0, 0.0, 0.4193], ["N", 0.1667, 0.3333, 0.4193], ["N", 0.3333, 0.6667, 0.4193], ["N", 0.3333, 0.1667, 0.4193], ["N", 0.5, 0.5, 0.4193], ["N", 0.6667, 0.8333, 0.4193], ["N", 0.5, 0.0, 0.4193], ["N", 0.6667, 0.3333, 0.4193], ["N", 0.8333, 0.6667, 0.4193], ["N", 0.8333, 0.1667, 0.4193], ["Ga", 0.0, 0.5, 0.3775], ["Ga", 0.1667, 0.8333, 0.3775], ["Ga", 0.0, 0.0, 0.3775], ["Ga", 0.1667, 0.3333, 0.3775], ["Ga", 0.3333, 0.6667, 0.3775], ["Ga", 0.3333, 0.1667, 0.3775], ["Ga", 0.5, 0.5, 0.3775], ["Ga", 0.6667, 0.8333, 0.3775], ["Ga", 0.5, 0.0, 0.3775], ["Ga", 0.6667, 0.3333, 0.3775], ["Ga", 0.8333, 0.6667, 0.3775], ["Ga", 0.8333, 0.1667, 0.3775], ["N", 0.1667, 0.6667, 0.3638], ["N", 0.3333, 1.0, 0.3638], ["N", 0.1667, 0.1667, 0.3638], ["N", 0.3333, 0.5, 0.3638], ["N", 0.5, 0.8333, 0.3638], ["N", 0.5, 0.3333, 0.3638], ["N", 0.6667, 0.6667, 0.3638], ["N", 0.8333, 1.0, 0.3638], ["N", 0.6667, 0.1667, 0.3638], ["N", 0.8333, 0.5, 0.3638], ["N", 0.0, 0.8333, 0.3638], ["N", 1.0, 0.3333, 0.3638], ["H", 0.3333, 1.0, 0.342], ["H", 0.1667, 0.1667, 0.342], ["H", 0.3333, 0.5, 0.342], ["H", 0.5, 0.8333, 0.342], ["H", 0.6667, 0.6667, 0.342], ["H", 0.6667, 0.1667, 0.342], ["H", 0.8333, 0.5, 0.342], ["H", 0.0, 0.8333, 0.342], ["H", 1.0, 0.3333, 0.342], ["Ga", 0.0034, 0.5053, 0.002], ["Ga", 0.173, 0.8352, 0.9997], ["Ga", 0.0021, 0.0009, 0.0064], ["Ga", 0.1647, 0.3362, 0.9985], ["Ga", 0.3349, 0.6681, 0.9993], ["Ga", 0.3386, 0.1717, 0.0018], ["Ga", 0.5026, 0.5008, 0.9997], ["Ga", 0.6645, 0.8319, 0.9992], ["Ga", 0.5014, 0.005, 0.0012], ["Ga", 0.6768, 0.3374, 0.9972], ["Ga", 0.8339, 0.6663, 0.9994], ["Ga", 0.8352, 0.1686, 0.999], ["N", 0.1736, 0.6721, 0.0145], ["N", 0.3345, 0.0036, 0.015], ["N", 0.1685, 0.1709, 0.0134], ["N", 0.3345, 0.5, 0.0132], ["N", 0.5004, 0.8361, 0.0133], ["N", 0.5085, 0.3377, 0.0128], ["N", 0.6683, 0.6684, 0.0136], ["N", 0.833, 0.9985, 0.0131], ["N", 0.67, 0.17, 0.0138], ["N", 0.835, 0.5019, 0.0144], ["N", 0.0043, 0.8345, 0.0133], ["N", 0.9992, 0.3339, 0.0139], ["Ga", 0.1683, 0.6676, 0.0557], ["Ga", 0.3335, 1.0, 0.0559], ["Ga", 0.1684, 0.1693, 0.056], ["Ga", 0.3335, 0.5002, 0.0548], ["Ga", 0.4994, 0.8334, 0.0551], ["Ga", 0.503, 0.335, 0.0549], ["Ga", 0.6668, 0.6667, 0.055], ["Ga", 0.8312, 0.9998, 0.0557], ["Ga", 0.6672, 0.1681, 0.0551], ["Ga", 0.8326, 0.4993, 0.0554], ["Ga", 0.0005, 0.8314, 0.0557], ["Ga", 0.9996, 0.3332, 0.0552], ["N", 0.0, 0.5, 0.0692], ["N", 0.1667, 0.8333, 0.0692], ["N", 0.0, 0.0, 0.0692], ["N", 0.1667, 0.3333, 0.0692], ["N", 0.3333, 0.6667, 0.0692], ["N", 0.3333, 0.1667, 0.0692], ["N", 0.5, 0.5, 0.0692], ["N", 0.6667, 0.8333, 0.0692], ["N", 0.5, 0.0, 0.0692], ["N", 0.6667, 0.3333, 0.0692], ["N", 0.8333, 0.6667, 0.0692], ["N", 0.8333, 0.1667, 0.0692], ["Ga", 0.0, 0.5, 0.111], ["Ga", 0.1667, 0.8333, 0.111], ["Ga", 0.0, 0.0, 0.111], ["Ga", 0.1667, 0.3333, 0.111], ["Ga", 0.3333, 0.6667, 0.111], ["Ga", 0.3333, 0.1667, 0.111], ["Ga", 0.5, 0.5, 0.111], ["Ga", 0.6667, 0.8333, 0.111], ["Ga", 0.5, 0.0, 0.111], ["Ga", 0.6667, 0.3333, 0.111], ["Ga", 0.8333, 0.6667, 0.111], ["Ga", 0.8333, 0.1667, 0.111], ["N", 0.1667, 0.6667, 0.1247], ["N", 0.3333, 1.0, 0.1247], ["N", 0.1667, 0.1667, 0.1247], ["N", 0.3333, 0.5, 0.1247], ["N", 0.5, 0.8333, 0.1247], ["N", 0.5, 0.3333, 0.1247], ["N", 0.6667, 0.6667, 0.1247], ["N", 0.8333, 1.0, 0.1247], ["N", 0.6667, 0.1667, 0.1247], ["N", 0.8333, 0.5, 0.1247], ["N", 0.0, 0.8333, 0.1247], ["N", 1.0, 0.3333, 0.1247], ["Ga", 0.1667, 0.6667, 0.1665], ["Ga", 0.3333, 1.0, 0.1665], ["Ga", 0.1667, 0.1667, 0.1665], ["Ga", 0.3333, 0.5, 0.1665], ["Ga", 0.5, 0.8333, 0.1665], ["Ga", 0.5, 0.3333, 0.1665], ["Ga", 0.6667, 0.6667, 0.1665], ["Ga", 0.8333, 1.0, 0.1665], ["Ga", 0.6667, 0.1667, 0.1665], ["Ga", 0.8333, 0.5, 0.1665], ["Ga", 0.0, 0.8333, 0.1665], ["Ga", 1.0, 0.3333, 0.1665], ["N", 0.0, 0.5, 0.1801], ["N", 0.1667, 0.8333, 0.1801], ["N", 0.0, 0.0, 0.1801], ["N", 0.1667, 0.3333, 0.1801], ["N", 0.3333, 0.6667, 0.1801], ["N", 0.3333, 0.1667, 0.1801], ["N", 0.5, 0.5, 0.1801], ["N", 0.6667, 0.8333, 0.1801], ["N", 0.5, 0.0, 0.1801], ["N", 0.6667, 0.3333, 0.1801], ["N", 0.8333, 0.6667, 0.1801], ["N", 0.8333, 0.1667, 0.1801], ["Ga", 0.0, 0.5, 0.222], ["Ga", 0.1667, 0.8333, 0.222], ["Ga", 0.0, 0.0, 0.222], ["Ga", 0.1667, 0.3333, 0.222], ["Ga", 0.3333, 0.6667, 0.222], ["Ga", 0.3333, 0.1667, 0.222], ["Ga", 0.5, 0.5, 0.222], ["Ga", 0.6667, 0.8333, 0.222], ["Ga", 0.5, 0.0, 0.222], ["Ga", 0.6667, 0.3333, 0.222], ["Ga", 0.8333, 0.6667, 0.222], ["Ga", 0.8333, 0.1667, 0.222], ["N", 0.1667, 0.6667, 0.2356], ["N", 0.3333, 1.0, 0.2356], ["N", 0.1667, 0.1667, 0.2356], ["N", 0.3333, 0.5, 0.2356], ["N", 0.5, 0.8333, 0.2356], ["N", 0.5, 0.3333, 0.2356], ["N", 0.6667, 0.6667, 0.2356], ["N", 0.8333, 1.0, 0.2356], ["N", 0.6667, 0.1667, 0.2356], ["N", 0.8333, 0.5, 0.2356], ["N", 0.0, 0.8333, 0.2356], ["N", 1.0, 0.3333, 0.2356], ["H", 0.3333, 1.0, 0.2574], ["H", 0.1667, 0.1667, 0.2574], ["H", 0.3333, 0.5, 0.2574], ["H", 0.5, 0.8333, 0.2574], ["H", 0.6667, 0.6667, 0.2574], ["H", 0.6667, 0.1667, 0.2574], ["H", 0.8333, 0.5, 0.2574], ["H", 0.0, 0.8333, 0.2574], ["H", 1.0, 0.3333, 0.2574], ["O", 0.829, 0.6897, 0.7448], ["O", 0.6746, 0.0173, 0.8551], ["O", 0.6203, 0.3359, 0.6397], ["O", 0.6362, 0.1663, 0.6881], ["Zr", 0.8743, 0.5402, 0.9345], ["O", 0.3254, 0.1561, 0.6381], ["O", 0.4711, 0.4854, 0.6384], ["O", 0.9422, 0.077, 0.6755], ["Zr", 0.1421, 0.4855, 0.9372], ["Zr", 0.4016, 0.3424, 0.7247], ["Zr", 0.6737, 0.1509, 0.9372], ["O", 0.6064, 0.7674, 0.808], ["O", 0.797, 0.5211, 0.6882], ["Ta", 0.8019, 0.8555, 0.8095], ["Ta", 0.2976, 0.5299, 0.7742], ["O", 0.5397, 0.3286, 0.7994], ["O", 0.1448, 0.7304, 0.8259], ["O", 0.7219, 0.2369, 0.8962], ["O", 0.2567, 0.2749, 0.6871], ["O", 0.0938, 0.7887, 0.7482], ["O", 0.6021, 0.0645, 0.795], ["O", 0.8422, 0.6585, 0.9615], ["O", 0.9521, 0.5626, 0.7914], ["O", 0.3186, 0.0286, 0.8045], ["Ta", 0.8041, 0.1874, 0.7806], ["O", 0.5919, 0.6864, 0.9044], ["O", 0.4418, 0.4863, 0.8439], ["O", 0.8092, 0.1386, 0.9609], ["O", 0.4961, 0.0351, 0.9624], ["O", 0.3424, 0.1758, 0.9626], ["O", 0.4988, 0.507, 0.9598], ["O", 0.3605, 0.1755, 0.7464], ["Zr", 0.1619, 0.0777, 0.6682], ["O", 0.1729, 0.3109, 0.6371], ["O", 0.42, 0.9458, 0.7541], ["O", 0.1194, 0.714, 0.6972], ["O", 0.1732, 0.0149, 0.9177], ["O", 0.0301, 0.5427, 0.9642], ["O", 0.1793, 0.4854, 0.6861], ["Ta", 0.2955, 0.4443, 0.6631], ["O", 0.4478, 0.5066, 0.785], ["O", 0.1998, 0.8266, 0.6374], ["Ta", 0.5646, 0.0707, 0.8748], ["Ta", 0.5734, 0.4961, 0.8139], ["O", 0.3176, 0.0503, 0.6855], ["O", 0.6238, 0.8001, 0.9609], ["O", 0.6214, 0.9768, 0.9082], ["Zr", 0.0553, 0.4185, 0.725], ["O", 0.4649, 0.538, 0.6913], ["O", 0.8784, 0.9338, 0.9028], ["O", 0.6837, 0.4989, 0.8459], ["Zr", 0.4742, 0.1431, 0.7755], ["O", 0.2099, 0.6056, 0.7446], ["O", 0.1364, 0.337, 0.9603], ["Ta", 0.4964, 0.6476, 0.9397], ["O", 0.7169, 0.3411, 0.9581], ["O", 0.0034, 0.8828, 0.687], ["O", 0.7507, 0.655, 0.7991], ["Ta", 0.3258, 0.0299, 0.9413], ["O", 0.816, 0.1808, 0.6377], ["Ta", 0.7382, 0.3968, 0.8702], ["Zr", 0.0459, 0.5075, 0.8234], ["O", 0.3339, 0.65, 0.959], ["O", 0.3515, 0.709, 0.791], ["O", 0.6009, 0.4218, 0.7371], ["O", 0.9008, 0.2904, 0.6969], ["O", 0.0078, 0.9699, 0.6363], ["O", 0.7985, 0.6786, 0.6404], ["Zr", 0.6902, 0.876, 0.8824], ["O", 0.9837, 0.8739, 0.7974], ["O", 0.8797, 0.3018, 0.8105], ["O", 0.3213, 0.5398, 0.9095], ["O", 0.979, 0.725, 0.907], ["O", 0.7253, 0.4774, 0.9038], ["O", 0.1049, 0.9412, 0.8582], ["Zr", 0.1821, 0.67, 0.6599], ["O", 0.321, 0.6162, 0.6397], ["O", 0.7087, 0.8643, 0.6366], ["O", 0.7253, 0.7191, 0.6894], ["O", 0.6955, 0.9373, 0.6884], ["Ta", 0.483, 0.1579, 0.6627], ["O", 0.9499, 0.2619, 0.7534], ["Zr", 0.636, 0.5203, 0.6659], ["O", 0.2057, 0.5336, 0.8526], ["Ta", 0.3715, 0.5734, 0.8685], ["O", 0.6878, 0.2352, 0.7551], ["O", 0.818, 0.8705, 0.8479], ["O", 0.9175, 0.4677, 0.8561], ["Ta", 0.0208, 0.8971, 0.8954], ["O", 0.2618, 0.4077, 0.7404], ["Ta", 0.796, 0.1335, 0.6753], ["Zr", 0.5358, 0.8651, 0.7818], ["O", 0.5866, 0.2252, 0.8533], ["O", 0.8012, 0.0063, 0.7868], ["Ta", 0.9452, 0.7121, 0.7757], ["O", 0.9214, 0.4924, 0.7301], ["O", 0.3834, 0.7749, 0.696], ["O", 0.1518, 0.4311, 0.7978], ["O", 0.3743, 0.9431, 0.8599], ["Ta", 0.2315, 0.9134, 0.8354], ["Zr", 0.7143, 0.3533, 0.7175], ["Zr", 0.2727, 0.7971, 0.7296], ["O", 0.9872, 0.4596, 0.9139], ["Ta", 0.8382, 0.8756, 0.6634], ["O", 0.5037, 0.0361, 0.6384], ["Zr", 0.9344, 0.6974, 0.7094], ["Zr", 0.5466, 0.7505, 0.7041], ["O", 0.5252, 0.3262, 0.6886], ["O", 0.4843, 0.7574, 0.8629], ["O", 0.5441, 0.7696, 0.745], ["O", 0.4569, 0.0823, 0.9109], ["O", 0.2105, 0.8638, 0.9611], ["O", 0.0224, 0.5275, 0.6393]]}, "definitions": "The barrier for holes is the channel's valence edge less the insulator's, and that for electrons is the insulator's conduction edge less the channel's. By our own rule, the glass's valence edge passes over one filled level for every 20 anions, which in oxides usually puts it 0.2 to 0.7 eV under the highest, and with nitrogen can put it further. Its conduction edge passes over up to as many empty levels that are spread over fewer than ten atoms.", "run_times": ["r²SCAN and HSE06 on the channel's crystal (4 atoms): 11 s on 16 vCPUs (Intel Xeon).", "melt, quench and vibrations of the glass with PET-MAD, 6 runs (104 atoms): 978 to 2,252 s each on 4 vCPUs (AMD EPYC, Intel Xeon).", "r²SCAN relaxation of the glass in the DFT code, 6 runs (104 atoms): 138 to 628 s each on 16 vCPUs (AMD EPYC, Intel Xeon).", "levels of the glass in the DFT code, once with HSE06 and twice with dielectric-dependent PBE0, 6 runs (104 atoms): 210 to 450 s each on 16 vCPUs (AMD EPYC).", "melt and quench of the insulator on the channel with PET-MAD, 10 runs (281 atoms): 1,207 to 1,515 s each on 16 vCPUs (AMD EPYC).", "r²SCAN relaxation of the stack in the DFT code, 10 runs (371 atoms): 382 to 901 s each on 16 vCPUs (AMD EPYC, Intel Xeon)."]}